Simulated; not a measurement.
{"reaction": "BaH2 → BaH + H", "what": "Loss of H from barium dihydride as a radical, in the gas", "about": "Each species is calculated as one uncharged molecule in vacuum, in its lowest form found, whatever its form in a real solid, liquid or vapour. Molecules are chosen to fill series, and some have never been made.", "series": ["Loss of H from MH2 as a radical, in the gas", "Loss of X from BaX2 as a radical, in the gas"], "method": {"program": "The DFT code, in Gaussian basis sets, with all electrons and scalar relativity (X2C).", "structures": "Shapes, conformers and spins were searched with the learned potential OrbMol-v2. The lowest few of each spin were then relaxed in PBE0-D3(BJ), which also gave the harmonic vibrations. That used x2c-TZVPPall on C and H, and the energies' basis on other atoms.", "energies": "Single points on those structures, each with a search for lower electronic states, in x2c-TZVPPall (quadruple zeta from K on) with added diffuse functions, and with no counterpoise correction. Open shells are unrestricted, and so is a singlet where that lowers it. Each species has the spin that is lowest in ωB97M-V, which is the main method. ωB97M(2) is a double hybrid.", "CCSD(T)": "On restricted Hartree–Fock orbitals, in x2c-TZVPPall, plus MP2's change on going to x2c-QZVPPall with added diffuse functions. Hf to Hg instead have cc-pwCVTZ-PP and cc-pwCVQZ-PP, with core potentials. The valence is correlated, with any shells just under it, and the rest is frozen. It isn't extrapolated to a complete basis.", "thermal_terms": "An ideal gas at 1 bar, of rigid rotors with PBE0-D3(BJ)'s unscaled harmonic vibrations. The entropy of modes under about 100 cm⁻¹ is damped by Grimme's formula. Only one conformer counts, so entropies and free energies of floppy molecules are rough. All the methods share these terms, and the spin–orbit shift.", "charges_and_bond_orders": "Intrinsic charges and spin populations come from the DFT code's own form of intrinsic atomic orbitals, and bond orders are Wiberg–Mayer indices in similar orbitals.", "spin_orbit_coupling": "Its shift is that of self-consistent two-component PBE0, in a triple-zeta basis with spin–orbit core potentials on heavy atoms. A light degenerate radical has its first-order lowering instead, and a free F, Cl or Br atom has its hydride's shift plus that lowering (an atom's from the DFT code's built-in PBE atom)."}, "check_against_measurements": "This reaction counts as unchecked, as the check had too few cases like it. On 36 measured main-group bond enthalpies (nearly all to H, halogens or alkyls, and none of them to Ga or In), ωB97M-V is off by a mean of 10 kJ/mol (3.1%), and passes the marks that were set beforehand.", "check_of_the_search": "Of 139 random reactions that were searched again, with 2.5 times the effort and other random starts, 0 of 263 species and 2 of 32 saddles came out over 4 kJ/mol lower. The largest fall in a barrier was 41 kJ/mol (13%). The reaction enthalpies moved by a mean of 0.1 kJ/mol (0.04%). That leaves out 1 whose repeat hadn't ended.", "products_less_reactants": {"enthalpy_at_298_K_kJ_per_mol": {"ωB97M-V": 251.7, "PBE0-D3(BJ)": 231.2, "r²SCAN-D4": 239.8, "ωB97M(2)": 231.4, "CCSD(T)": 236.8}, "agreement": "The 5 values agree on its sign. They span 20 kJ/mol, or 8% of ωB97M-V's.", "its_parts_kJ_per_mol": {"ωB97M-V electronic energy": 256.3, "spin–orbit shift": 0.2, "PBE0-D3(BJ) zero-point energy": -8.9, "heating to 298 K": 4.0}, "PBE0-D3(BJ)_entropy_at_298_K_J_per_mol_K": 93, "ωB97M-V_Gibbs_energy_at_1_bar_kJ_per_mol": {"298 K": 224, "500 K": 205, "700 K": 185}, "D3(BJ)_dispersion's_part_of_PBE0's_value_kJ_per_mol": 0.2}, "the_broken_bond_in_PBE0-D3(BJ)": {"ligand": "H", "distances_Å": {"Ba–H": 2.258}, "bond_order": 0.53, "relaxed_force_constant_N_per_m": 75, "ligand's_intrinsic_charge_e": -0.8, "ligand's_Bader_charge_e": -0.72, "electronic_energy_to_part_the_unrelaxed_fragments_kJ_per_mol": 235, "their_relaxation_afterwards_kJ_per_mol": {"the rest": 0, "the ligand": 0}}, "ceilings_on_the_rate": {"method": "A rough ceiling, as no path was searched: the equilibrium constant, times the rate at which the two products would rejoin if every collision of hard spheres 5 Å across did so, and at most kT/h. A barrier to rejoining, a change of spin or the need to line up makes the real rate lower, perhaps by powers of ten. It's the forward rate alone, in the high-pressure limit, so a small molecule at a reactor's pressure can be far slower, and a surface far faster. The rates aren't checked against measurements, and an error of 10 kJ/mol changes one 8-fold at 300 °C. The methods share their entropies, whose error can be tenfold too, and isn't in the spread.", "200 °C": {"log10_of_the_rate_per_s": {"ωB97M-V": -12.3, "PBE0-D3(BJ)": -10.0, "r²SCAN-D4": -11.0, "ωB97M(2)": -10.1, "CCSD(T)": -10.7}, "spread_across_methods_in_powers_of_ten": 2.3, "in_ωB97M-V": {"set_by": "the products' parting", "ΔH_kJ_per_mol": 253, "log10_of_the_prefactor_of_exp(−ΔH/RT)_per_s": 15.6}}, "300 °C": {"log10_of_the_rate_per_s": {"ωB97M-V": -7.5, "PBE0-D3(BJ)": -5.6, "r²SCAN-D4": -6.4, "ωB97M(2)": -5.6, "CCSD(T)": -6.1}, "spread_across_methods_in_powers_of_ten": 1.9, "in_ωB97M-V": {"set_by": "the products' parting", "ΔH_kJ_per_mol": 253, "log10_of_the_prefactor_of_exp(−ΔH/RT)_per_s": 15.6}}, "400 °C": {"log10_of_the_rate_per_s": {"ωB97M-V": -4.1, "PBE0-D3(BJ)": -2.5, "r²SCAN-D4": -3.1, "ωB97M(2)": -2.5, "CCSD(T)": -2.9}, "spread_across_methods_in_powers_of_ten": 1.6, "in_ωB97M-V": {"set_by": "the products' parting", "ΔH_kJ_per_mol": 254, "log10_of_the_prefactor_of_exp(−ΔH/RT)_per_s": 15.6}}}, "species": [{"species": "BaH2", "name": "barium dihydride", "formula": "H2Ba", "spin": "singlet", "starts_relaxed": {"by the learned potential": 8, "by DFT, until clearly higher": 3}, "in_PBE0-D3(BJ)": {"bonds_to_the_centre": [{"ligand": "H", "count": 2, "distances_Å": {"Ba–H": 2.257}, "bond_order": 0.53, "relaxed_force_constant_N_per_m": 76, "ligand's_intrinsic_charge_e": -0.8}], "angles_degrees": {"H–Ba–H": [114]}, "centre's_charge_e": {"intrinsic": 1.6, "Bader": 1.44}, "dipole_moment_D": 6.94, "highest_filled_level_eV": -5.22, "orbital_gap_eV": 3.81, "zero_point_energy_kJ_per_mol": 16.0, "entropy_at_298_K_J_per_mol_K": 240, "strongest_harmonic_infrared_bands_[cm⁻¹,km/mol]": [[386, 197], [1115, 1288], [1173, 384]], "atoms_Å": "Ba 0.000 0.000 0.000; H 2.211 0.266 -0.371; H -1.313 0.645 -1.720"}}, {"species": "BaH", "name": "barium monohydride", "formula": "HBa", "spin": "doublet", "⟨S²⟩_in_ωB97M-V": 0.751, "starts_relaxed": {"by the learned potential": 8, "by DFT, until clearly higher": 1}, "in_PBE0-D3(BJ)": {"bonds_to_the_centre": [{"ligand": "H", "count": 1, "distances_Å": {"Ba–H": 2.216}, "bond_order": 0.51, "relaxed_force_constant_N_per_m": 82, "ligand's_intrinsic_charge_e": -0.88}], "centre's_charge_e": {"intrinsic": 0.88, "Bader": 0.71}, "centre's_intrinsic_spin_population": 0.89, "dipole_moment_D": 3.43, "highest_filled_level_eV": -3.4, "orbital_gap_eV": 1.81, "zero_point_energy_kJ_per_mol": 7.1, "entropy_at_298_K_J_per_mol_K": 219, "strongest_harmonic_infrared_bands_[cm⁻¹,km/mol]": [[1182, 479]], "atoms_Å": "Ba 0.000 0.000 0.000; H -1.739 0.580 1.245"}}, {"species": "H", "name": "hydrogen atom", "formula": "H", "smiles": "[H]", "spin": "doublet", "⟨S²⟩_in_ωB97M-V": 0.75}], "run_times": ["search over shapes, conformers and spins, with the learned potential OrbMol-v2, 2 runs (2 to 3 atoms): 10 s each on 4 vCPUs (AMD EPYC).", "PBE0-D3(BJ) relaxations and vibrations, in the DFT code, 3 runs (1 to 3 atoms): 4 to 55 s each on 4 vCPUs (AMD EPYC, Intel Xeon).", "single points in four functionals, with PBE0's charges and bond orders, in the DFT code, 3 runs (1 to 3 atoms): 7 to 90 s each on 4 vCPUs (AMD EPYC, Intel Xeon).", "PBE0 single points without and with spin–orbit coupling, in the DFT code, 3 runs (1 to 3 atoms): 3 to 13 s each on 4 vCPUs (AMD EPYC).", "CCSD(T) in a triple-zeta basis, and MP2 in a quadruple-zeta one, in the DFT code, 3 runs (1 to 3 atoms): 2 to 25 s each on 4 vCPUs (AMD EPYC).", "PBE0-D3(BJ) single points of the two unrelaxed fragments, in the DFT code (2 atoms): 11 s on 4 vCPUs (AMD EPYC)."]}